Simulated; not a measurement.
{"formula": "Hf3SnO8", "space_group": "P2", "property": "point defect", "of": {"defect": "Nb on Hf's site", "site": ["Hf", "1a", 0, 0, 0]}, "method": {"name": "HSE06 supercell at one k-point, with the atoms held where r²SCAN left them after a search in PBEsol, and corrected for its size", "program": "VASP 6.6.1, with our DFT code for the band gap and the permittivities, and pydefect 0.10.1 for the correction", "known_error": "Twenty donors' levels were 0.13 eV from measured ones on average, but the eight deeper than 0.1 eV were 0.3 off and the worst 1.2."}, "notes": ["Where Nb has a partly filled d or f shell, its levels are less sure, since its structures and spins come from semilocal functionals, and a hybrid too can misplace such a shell.", "Each charge's spin was chosen at a k-point that splits degenerate levels, and in PBEsol unless another came close there, so a higher one may be the true one. Only the nearest neighbours are listed, so longer bonds may be left out.", "The remaining notes are on the crystal's structure and ground state.", "The gap in r²SCAN is typically 20 to 30% too narrow, by our tests."], "caution": "Some of these results are doubtful; see the notes after them.", "structure": {"cell": {"a": 4.882, "b": 5.728, "c": 5.217, "beta": 90.51}, "sites": [["Hf", "1a", 0, 0, 0], ["Hf", "1b", 0, 0.6424, 0.5], ["Hf", "1c", 0.5, 0.4998, 0], ["Sn", "1d", 0.5, 0.1474, 0.5], ["O", "2e", 0.2208, 0.7115, 0.83], ["O", "2e", 0.231, 0.9239, 0.329], ["O", "2e", 0.2729, 0.4225, 0.3251], ["O", "2e", 0.2752, 0.2105, 0.8249]], "relaxed_in": "r²SCAN", "starting_structure": "a calculated one from the Materials Project"}, "values": {"host_band_gap_eV": 5.51, "stable_charges": null, "transition_levels": [{"charges": "+1/0", "above_valence_band_eV": 3.97, "below_conduction_band_eV": 1.54}, {"charges": "0/-1", "above_valence_band_eV": 4.79, "below_conduction_band_eV": 0.71}, {"charges": "-1/-2", "above_valence_band_eV": null, "below_conduction_band_eV": null}, {"charges": "-2/-3", "above_valence_band_eV": null, "below_conduction_band_eV": null}]}, "ground_state": {"method": "r²SCAN", "program": "our DFT code", "energy_above_hull_meV_per_atom": 34, "magnetic_order": "none"}, "notes_on_the_results": {"notes": ["Charges from +1 to −3 were calculated, in a supercell of 96 atoms whose images lie 11.3 Å apart. There, at one mean-value k-point, away from Γ, VASP relaxed 22 defect structures with PBEsol, and then, with r²SCAN, the best at each charge that the defect held. A relaxation stops, often at its first step in the second functional, once it is predicted to gain under 4 meV more in the first or 8 meV in the second, and that gain is counted. One that runs out of steps may have up to 50 meV left. The size correction (after Kumagai and Oba) uses a static permittivity of 17 to 21 by axis. Of three sites it is on the one that is lowest at a charge of +1, by 0.01 and 0.04 eV in PBEsol. Its other charges were started only there, and on another site its levels may differ.", "VASP then ran HSE06 on five of the defect's structures and on the perfect cell, with the atoms held. Those are the states that were stable in r²SCAN or might become so, with any other spin that lay lowest in PBEsol but that neither of the two could hold, and the hybrid hasn't tested any other charge. The valence-band top is the perfect cell's highest level, moved by r²SCAN's step from its k-point to the true top, and the gap of 5.5 eV is HSE06's by our DFT code. These values leave out spin–orbit coupling, which hardly changes the ground state's gap.", "The study in r²SCAN has these doubts. At a charge of −2, but for the move of the conduction-band bottom to HSE06's, electrons are bound hardly more deeply than in the perfect crystal, if at all, and may lie on the host. So that charge isn't counted. Whether a charge more negative than 0 is stable isn't known, since that turns on an energy that this method can't give. The hybrid ran only on its structures, so a level beside a charge of −2 isn't settled here either.", "As the Fermi level rises through the gap, the defect's charge seems to go from +1 to 0, then −1, then −2, then −3. (+1/0) lies 3.97 eV above the valence-band top and 1.54 eV below the conduction-band bottom. (0/−1) lies 4.79 eV above the valence-band top and 0.71 eV below the conduction-band bottom. (−1/−2) isn't settled, and came out 4.80 eV above the valence-band top and 0.71 eV below the conduction-band bottom. (−2/−3) isn't settled, and came out 5.17 eV above the valence-band top and 0.34 eV below the conduction-band bottom.", "Counting from the valence-band top, the study from r²SCAN's energies, in the same gap, has (+1/0) at 4.11 eV; (0/−2) at 4.80 eV; (−2/−3) at 5.05 eV. Not all of that study's levels are settled.", "At a charge of +1, it has 6 O at 1.93 to 2.14 Å, where Hf had 6 O at 2.03 to 2.17 Å. At a charge of 0, with one unpaired electron and 89% of the atoms' spin on one Nb, it has 6 O at 2.00 to 2.16 Å, where Hf had 6 O at 2.03 to 2.17 Å. At a charge of −1, with two unpaired electrons and 86% of the atoms' spin on one Nb, it has 6 O at 2.10 to 2.19 Å, where Hf had 6 O at 2.03 to 2.17 Å. At a charge of −2, with one unpaired electron and 86% of the atoms' spin on one Nb, it has 6 O at 1.91 to 2.24 Å, where Hf had 6 O at 2.03 to 2.17 Å. At a charge of −3, it has 6 O at 1.88 to 2.24 Å, where Hf had 6 O at 2.03 to 2.17 Å.", "At a charge of −3, HSE06 leaves a force of 0.9 eV/Å, net of any in the perfect cell, on an atom, so that state might gain up to some tenths of an eV by relaxing.", "HSE06 often makes so wide a gap too narrow, by a few tenths of an eV or, in the widest, by over 2 eV, so levels may lie further from one edge or both than is given, and one just inside the true gap may be missed."]}, "run_times": {"this_property": ["Our DFT code, r²SCAN single point (12 atoms, 72 k-points): 16 s on 4 vCPUs (Intel Xeon Platinum 8488C).", "Our DFT code, HSE06 single point with band energies (12 atoms, 36 k-points, bands at 2 k-points): 48 s on 16 vCPUs (AMD EPYC).", "Our DFT code, r²SCAN single point with band energies (12 atoms, 128 k-points, bands at 4 k-points): 18 s on 4 vCPUs (Intel Xeon 6975P-C).", "Our DFT code, r²SCAN DFPT Γ-point phonons, permittivity and Born charges with their ground state (12 atoms, 72 k-points, further k-points of its own for the field's response): 28 s on 16 vCPUs (AMD EPYC).", "pydefect, finite-size charge corrections, 28 runs: 2 to 4 s each on 4 vCPUs, summing to 60 s.", "Its runs, timed or not, include those on the perfect crystal, and the semilocal search for the defect's structures."]}}